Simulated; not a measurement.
{"formula": "Fr2NaGa3F12", "space_group": "R-3m", "property": "band gap", "method": {"name": "HSE06, without phonons or spin–orbit coupling, but for the values that name the coupling", "program": "dft"}, "notes": ["The change that spin–orbit coupling makes to the gap is from HSE06 made self-consistent with it.", "Coordinates of k are in the reciprocal axes of the conventional cell.", "The remaining notes are on the crystal's structure and ground state.", "Nearly all the compounds of Fr from which the hull is built are copies of like elements' compounds, so a missing competing phase is likelier than usual."], "values": {"band_gap_eV": 7.89, "gap_type": "indirect", "valence_top_at": "zone-boundary point k = (0, 0, 1.5)", "conduction_bottom_at": "Γ", "least_direct_gap_eV": 7.94, "least_direct_gap_at": "Γ", "band_gap_with_spin_orbit_eV": 7.74, "least_direct_gap_with_spin_orbit_eV": 7.79}, "structure": {"cell": {"a": 7.341, "c": 18.431}, "sites": [["Fr", "6c", 0, 0, 0.3776], ["Na", "3a", 0, 0, 0], ["Ga", "9d", 0.5, 0, 0.5], ["F", "18h", 0.1272, 0.8728, 0.1771], ["F", "18h", 0.1488, 0.8512, 0.9318]], "relaxed_in": "r²SCAN", "starting_structure": "a guess, made by putting other elements into another crystal's structure, with its cell estimated from like compounds, by learned potentials and a fit to DFT's volumes"}, "ground_state": {"method": "r²SCAN", "program": "dft", "energy_above_hull_meV_per_atom": 0, "band_gap_eV": 6.48, "band_gap_with_spin_orbit_eV": 6.47, "magnetic_order": "none"}, "notes_on_the_results": {"on_the_method": {"known_error": "In our tests on 19 halides to which it gave over 6 eV, HSE06 was 2 eV narrower than the measured gap on average."}}, "run_times": {"this_property": ["HSE06 single point with band energies, 2 runs (18 atoms, 16 k-points, bands at 2 k-points): 17 to 23 s each on 16 vCPUs (Intel Xeon).", "HSE06+SOC single point with band energies (18 atoms, 16 k-points, bands at 2 k-points): 4.1 min on 32 vCPUs (AMD EPYC).", "Together these used 2.3 vCPU-hours."]}}